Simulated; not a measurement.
{"formula": "AlHBr4", "space_group": "C2/c", "property": "spin–orbit splittings at the band edges", "method": {"name": "r²SCAN with spin–orbit coupling", "program": "dft", "known_error": "In our tests on 11 semiconductors with no atom heavier than tellurium, r²SCAN's split-off energies were typically 5% under the measured ones (in Carrier and Wei, arXiv:cond-mat/0403409), while its gaps are usually too narrow, and its spin splittings have had only one test against measurement (Sakano et al., arXiv:1205.3005)."}, "notes": ["The bands, and so the gap, were made self-consistent with spin–orbit coupling, with no atom moved.", "The crystal has an inversion, which with time reversal keeps every level twofold, so no band's spins are split.", "Coordinates of k are in the reciprocal axes of the conventional cell.", "The remaining notes are on the crystal's structure and ground state.", "The gap of a halide in r²SCAN+rVV10 is typically 25 to 35% too narrow, by our tests."], "structure": {"cell": {"a": 5.997, "b": 17.793, "c": 6.347, "beta": 93.93}, "sites": [["Al", "4e", 0, 0.0517, 0.25], ["H", "4e", 0, 0.6446, 0.25], ["Br", "8f", 0.2321, 0.0492, 0.5869], ["Br", "8f", 0.2458, 0.1523, 0.1133]], "relaxed_in": "r²SCAN+rVV10", "starting_structure": "a calculated one from the Alexandria database"}, "values": {"r²SCAN_gap_without_the_coupling_eV": 4.39, "r²SCAN_gap_with_the_coupling_eV": 4.32, "valence_top_at": "near k = (0, 0.67, 0)", "conduction_bottom_at": "near k = (0, 0.33, 0)", "valence_spin_splitting_meV": 0, "valence_spin_splitting_coefficient_α_eV_Å": 0, "conduction_spin_splitting_meV": 0, "conduction_spin_splitting_coefficient_α_eV_Å": 0}, "ground_state": {"method": "r²SCAN+rVV10", "program": "dft", "energy_above_hull_meV_per_atom": 58, "magnetic_order": "none"}, "notes_on_the_results": {"notes": ["Without the coupling, neither edge is a threefold level that lies clear of the other bands, so no split-off energy is given."]}, "run_times": {"this_property": ["r²SCAN single point, 2 runs (12 atoms): 13 s (36 k-points) and 14 s (108 k-points) on 4 vCPUs (Intel Xeon).", "r²SCAN single point with band energies (12 atoms, 36 k-points, bands at 65 k-points): 4 s on 16 vCPUs (AMD EPYC).", "r²SCAN single point with band energies (12 atoms, 36 k-points, bands at 11 k-points): 16 s on 4 vCPUs (Intel Xeon).", "r²SCAN+SOC single point with band energies (12 atoms, 36 k-points, with a search for the band edges over many further k-points): 7 s on 16 vCPUs (AMD EPYC).", "Together these used 5.8 vCPU-minutes."]}}